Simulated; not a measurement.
{"series": "Ions by the loss of thf from MH2(thf), in the gas", "what_changes": "the central atom, M", "about": "These values are gathered from the members' own records, and the series may have further members that aren't given here. A pair of members is compared in the methods that have both. The methods disagree on it if two put it in opposite orders, each by more than any stated margin, and it's otherwise too close to tell if one is within that margin. Signs are counted likewise. A percentage is null where the mean size is within the margin. Agreement between methods doesn't show that they're right.", "quantities": [{"quantity": "the threshold at 0 K of dissociative ionisation, in eV", "methods_and_checks": ["A threshold is the least energy that an electron has to bring for the parts at rest, with no barrier or resonance calculated, and a negative one means that the step gives out energy. Single points in PySCF, in a triple-zeta basis with diffuse functions (quadruple zeta for CCSD(T)), on ωB97X-D3(BJ) structures, with a shared spin–orbit shift and, unless the value is vertical, zero-point energy. A member may never have been made. Each ion has the lowest form that any start reached. Other isomers weren't searched for, and may lie lower. The check that follows covers only the members that are marked as within it. On 16 measured thresholds of dissociative ionisation (of halomethanes, three hydrides and three carbonyls), ωB97M-V is off by a mean of 0.25 eV (2.1%), which passes the limit of 3% that was set beforehand, as do its trends."], "members": [{"member": "e⁻ + SiH2(thf) → SiH2⁺ + THF + 2 e⁻", "ωB97M-V": 9.98, "PBE0-D3(BJ)": 9.92, "r²SCAN-D4": 9.9, "B2GP-PLYP-D3(BJ)": 9.86, "CCSD(T)": 10.03}, {"member": "e⁻ + GeH2(thf) → GeH2⁺ (as loosely held pieces) + THF + 2 e⁻", "note": "GeH2⁺ has 2 stretched or broken Ge–H bonds (2.19 Å) and 1 new H–H contact at a bonding distance (0.77 Å). Without the long bonds, its pieces are Ge (Hirshfeld charge +0.82) and H2 (Hirshfeld charge +0.18). So this value isn't comparable with an intact ion's.", "ωB97M-V": 9.49, "PBE0-D3(BJ)": 9.57, "r²SCAN-D4": 9.74, "B2GP-PLYP-D3(BJ)": 9.56, "CCSD(T)": 9.66}, {"member": "e⁻ + SnH2(thf) → SnH2⁺ (as loosely held pieces) + THF + 2 e⁻", "note": "SnH2⁺ has 2 stretched or broken Sn–H bonds (2.47 Å) and 1 new H–H contact at a bonding distance (0.76 Å). Without the long bonds, its pieces are Sn (Hirshfeld charge +0.86) and H2 (Hirshfeld charge +0.14). So this value isn't comparable with an intact ion's.", "ωB97M-V": 8.43, "PBE0-D3(BJ)": 8.44, "r²SCAN-D4": 8.57, "B2GP-PLYP-D3(BJ)": 8.38, "CCSD(T)": 8.49}], "agreement": {"margin": 0.05, "all methods": {"on_each_member's_sign": {"agree": 3, "disagree": 0}, "on_each_pair's_order": {"agree": 3, "disagree": 0}}, "PBE0-D3(BJ) against ωB97M-V": {"on_each_member's_sign": {"agree": 3, "disagree": 0}, "on_each_pair's_order": {"agree": 3, "disagree": 0}, "mean_difference": 0.01, "mean_absolute_difference_as_percent_of_the_mean_size": 0.5, "mean_absolute_difference_in_changes_between_members_as_percent_of_their_mean_size": 9.0}, "r²SCAN-D4 against ωB97M-V": {"on_each_member's_sign": {"agree": 3, "disagree": 0}, "on_each_pair's_order": {"agree": 3, "disagree": 0}, "mean_difference": 0.103, "mean_absolute_difference_as_percent_of_the_mean_size": 1.7, "mean_absolute_difference_in_changes_between_members_as_percent_of_their_mean_size": 21.3}, "B2GP-PLYP-D3(BJ) against ωB97M-V": {"on_each_member's_sign": {"agree": 3, "disagree": 0}, "on_each_pair's_order": {"agree": 3, "disagree": 0}, "mean_difference": -0.0333, "mean_absolute_difference_as_percent_of_the_mean_size": 0.9, "mean_absolute_difference_in_changes_between_members_as_percent_of_their_mean_size": 12.3}, "CCSD(T) against ωB97M-V": {"on_each_member's_sign": {"agree": 3, "disagree": 0}, "on_each_pair's_order": {"agree": 3, "disagree": 0}, "mean_difference": 0.0933, "mean_absolute_difference_as_percent_of_the_mean_size": 1.0, "mean_absolute_difference_in_changes_between_members_as_percent_of_their_mean_size": 7.7}}}, {"quantity": "the threshold at 0 K of dissociative attachment, with the electron on what remains, in eV", "methods_and_checks": ["A threshold is the least energy that an electron has to bring for the parts at rest, with no barrier or resonance calculated, and a negative one means that the step gives out energy. Single points in PySCF, in a triple-zeta basis with diffuse functions (quadruple zeta for CCSD(T)), on ωB97X-D3(BJ) structures, with a shared spin–orbit shift and, unless the value is vertical, zero-point energy. A member may never have been made. Each ion has the lowest form that any start reached. Other isomers weren't searched for, and may lie lower. Thresholds of attachment aren't checked against measurements."], "members": [{"member": "e⁻ + SiH2(thf) → SiH2⁻ + THF", "ωB97M-V": -0.04, "PBE0-D3(BJ)": -0.25, "r²SCAN-D4": -0.34, "B2GP-PLYP-D3(BJ)": -0.06, "CCSD(T)": -0.14}, {"member": "e⁻ + GeH2(thf) → GeH2⁻ + THF", "ωB97M-V": -0.26, "PBE0-D3(BJ)": -0.39, "r²SCAN-D4": -0.46, "B2GP-PLYP-D3(BJ)": -0.21, "CCSD(T)": -0.29}, {"member": "e⁻ + SnH2(thf) → SnH2⁻ + THF", "ωB97M-V": -0.42, "PBE0-D3(BJ)": -0.54, "r²SCAN-D4": -0.59, "B2GP-PLYP-D3(BJ)": -0.36, "CCSD(T)": -0.43}], "agreement": {"margin": 0.05, "all methods": {"on_each_member's_sign": {"agree": 2, "disagree": 0, "too_close_to_tell": 1}, "on_each_pair's_order": {"agree": 3, "disagree": 0}}, "PBE0-D3(BJ) against ωB97M-V": {"on_each_member's_sign": {"agree": 2, "disagree": 0, "too_close_to_tell": 1}, "on_each_pair's_order": {"agree": 3, "disagree": 0}, "mean_difference": -0.153, "mean_absolute_difference_as_percent_of_the_mean_size": 63.9, "mean_absolute_difference_in_changes_between_members_as_percent_of_their_mean_size": 23.7}, "r²SCAN-D4 against ωB97M-V": {"on_each_member's_sign": {"agree": 2, "disagree": 0, "too_close_to_tell": 1}, "on_each_pair's_order": {"agree": 3, "disagree": 0}, "mean_difference": -0.223, "mean_absolute_difference_as_percent_of_the_mean_size": 93.1, "mean_absolute_difference_in_changes_between_members_as_percent_of_their_mean_size": 34.2}, "B2GP-PLYP-D3(BJ) against ωB97M-V": {"on_each_member's_sign": {"agree": 2, "disagree": 0, "too_close_to_tell": 1}, "on_each_pair's_order": {"agree": 3, "disagree": 0}, "mean_difference": 0.03, "mean_absolute_difference_as_percent_of_the_mean_size": 18.1, "mean_absolute_difference_in_changes_between_members_as_percent_of_their_mean_size": 21.1}, "CCSD(T) against ωB97M-V": {"on_each_member's_sign": {"agree": 2, "disagree": 0, "too_close_to_tell": 1}, "on_each_pair's_order": {"agree": 3, "disagree": 0}, "mean_difference": -0.0467, "mean_absolute_difference_as_percent_of_the_mean_size": 19.4, "mean_absolute_difference_in_changes_between_members_as_percent_of_their_mean_size": 23.7}}}]}